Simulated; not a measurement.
{"formula": "RbIrPoO6", "space_group": "P312", "property": "relaxed structure and formation energy", "method": {"name": "r²SCAN", "program": "our DFT code", "known_error": "On oxides and halides in our tests, it missed measured formation enthalpies by 0.07 eV per atom and volumes by 1% on average."}, "notes": ["A learned potential took the relaxation's first steps, and DFT finished it. No distortion of lower symmetry was looked for, except any that an order of spins or orbitals brings, so the crystal may be unstable against one.", "The values with spin–orbit coupling rest on a further run, with no atom moved and the spins started along c. All the others leave it out. In our tests on six compounds, our DFT code and VASP differed by 0.01 eV per atom on average in the coupling's effect on the formation energy.", "The hull is built from a list of measured and predicted phases of these elements, in the same method. Most of those were relaxed by a learned potential and then loosely by DFT, which in a few left the potential's cell as it was.", "In our tests the cohesive energies of 22 transition metals missed by 0.4 eV per atom on average, and a compound carries its elements' errors in proportion.", "Without spin–orbit coupling, which lowers free atoms of Tl, Pb, Bi and Po, the cohesive energy is too high.", "The density takes Po's mass number as 209.", "The formation energy is relative to bcc Rb, fcc Ir, simple cubic Po and O₂ molecules.", "Our list of phases has no other structure of this formula, so none was compared.", "Nearly all the compounds of Po from which the hull is built are copies of like elements' compounds, so a missing competing phase is likelier than usual.", "Polonium has no stable isotope, so this crystal is radioactive.", "Its gap is called direct or indirect in the zone of the magnetic cell, which is twice as large as the crystal's primitive cell and folds its bands.", "Its two gaps alone don't show whether spin–orbit coupling has inverted the bands.", "Without spin–orbit coupling, the gap in r²SCAN of a compound of Pb, Bi or Po can be far wider than the real one, as it is in PbTe and Bi₂Te₃.", "With spin–orbit coupling a gap in r²SCAN is usually too narrow, unless the bands are inverted, so it needn't be nearer the real one than the gap without.", "The magnetic orders were compared without spin–orbit coupling, which is strong on Ir, and can change which is lowest.", "r²SCAN can choose the wrong magnetic order, or give one to a crystal that really has none."], "caution": "Some of these results are doubtful; see the notes after them.", "values": {"formation_energy_eV_per_atom": -0.997, "energy_above_hull_meV_per_atom": 36, "cohesive_energy_eV_per_atom": 4.01, "band_gap_eV": 0.45, "gap_is_direct": false, "least_direct_gap_eV": 0.6, "density_g_per_cm3": 6.03, "volume_Å3_per_atom": 17.84, "magnetic_order": "antiferromagnetic", "kind_of_order_is_decided_in_this_method": false, "net_moment_μB_per_formula_unit": 0.0, "formation_energy_with_spin_orbit_eV_per_atom": -0.929, "band_gap_with_spin_orbit_eV": 0.31, "dimensions_of_bonding": 3, "is_polar": false, "nearest_neighbours_Å": {"Ir–O": 1.93, "Po–O": 2.14, "Rb–O": 2.89}, "neighbours": {"Rb": "6 O at 2.89 Å", "Ir": "6 O at 1.93 Å [IrO₆ octahedron, angles 84 to 95°]", "Po": "6 O at 2.14 Å [PoO₆ octahedron, angles 74 to 96°]", "O": "1 Ir at 1.93 Å, 1 Po at 2.14 Å (Ir–O–Po 101°) and 1 Rb at 2.89 Å"}, "shortest_distances_of_other_pairs_Å": {"Ir–Po": 3.13}, "lowest_mixture_of_other_formulas": [{"formula": "PoO2", "space_group": "Pbca", "share_of_atoms": 0.333, "formation_energy_eV_per_atom": -1.09, "structure_is_by_analogy": true}, {"formula": "RbIr2O6", "space_group": "Fd-3m", "share_of_atoms": 0.333, "formation_energy_eV_per_atom": -1.016, "structure_is_from": "OQMD"}, {"formula": "Rb4Ir2O9", "space_group": "P-1", "share_of_atoms": 0.278, "formation_energy_eV_per_atom": -1.188, "structure_is_from": "our own calculations"}, {"formula": "O2", "space_group": "C2/m", "share_of_atoms": 0.056, "formation_energy_eV_per_atom": -0.028, "structure_is_from": "the Materials Project"}], "energy_above_that_mixture_meV_per_atom": 36}, "structure": {"cell": {"a": 5.43, "c": 6.289}, "sites": [["Rb", "1a", 0, 0, 0], ["Ir", "1d", "1/3", "2/3", 0.5], ["Po", "1f", "2/3", "1/3", 0.5], ["O", "6l", 0.0286, 0.3889, 0.6745]], "relaxed_in": "r²SCAN", "before_relaxation": {"source": "a guess, made by putting other elements into another crystal's structure, with its cell estimated from like compounds, by learned potentials and a fit to DFT's volumes", "space_group": "P312", "cell": {"a": 5.463, "c": 6.394}, "sites": [["Rb", "1a", 0, 0, 0], ["Ir", "1d", "1/3", "2/3", 0.5], ["Po", "1f", "2/3", "1/3", 0.5], ["O", "6l", 0.0302, 0.3955, 0.671]]}}, "notes_on_the_results": {"notes": ["Through its 6 O, Ir shares edges with 3 Po. Through its 6 O, Po shares edges with 3 Ir. That count leaves out Rb.", "The PoO₂ in the mixture lies 73 meV per atom below a measured form, which is in space group Fm-3m (COD 1534201).", "The relaxed crystal is itself among the listed phases, one built by analogy with a form of RbIrTeO₆.", "The magnetic order is undecided, since the lowest states are too close to rank with confidence.", "By the formula's charges, its Ir has four 5d electrons, and in an octahedron spin–orbit coupling usually leaves such an ion with no moment (J = 0). So the real crystal may well have no moments on Ir, and no order of them. In our tests K₂OsBr₆ and Ba₂YIrO₆ kept their moments even with the coupling, though both are really non-magnetic (Warzanowski et al., doi:10.1103/PhysRevB.108.125120, 2023; and Hammerath et al., arXiv:1707.06027, 2017)."]}, "run_times": {"relaxation_and_ground_state": ["The learned potential PET-MAD, first guess at the structure, which DFT may not use (9 atoms): 9 s on 4 vCPUs (AMD EPYC).", "Our DFT code, r²SCAN single point, 8 runs: from 10 s (9 atoms, 150 k-points, light settings) to 54 s (9 atoms, 288 k-points, spin-polarised) on 4 vCPUs (Intel Xeon), summing to 4.5 min.", "Our DFT code, r²SCAN single point, 6 runs (spin-polarised): from 16 s (18 atoms, 147 k-points) to 71 s (18 atoms, 120 k-points) on 16 vCPUs (Intel Xeon), summing to 3.5 min.", "Our DFT code, r²SCAN relaxation, 2 runs (spin-polarised): 61 s (9 atoms, 150 k-points, 9 steps) and 3.7 min (18 atoms, 120 k-points, 12 steps) on 16 vCPUs.", "Our DFT code, r²SCAN single point with band energies, 5 runs (18 atoms, spin-polarised): from 14 s (147 k-points, bands at 12 k-points) to 50 s (147 k-points, bands at 71 k-points) on 16 vCPUs, summing to 2.1 min.", "Our DFT code, r²SCAN+SOC single point with band energies, 2 runs (18 atoms, 48 k-points): 88 s (bands at 13 k-points) and 8.8 min (with a search for the band edges over many further k-points) on 16 vCPUs (Intel Xeon).", "Together these used 5.8 vCPU-hours."]}}